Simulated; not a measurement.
{"formula": "Co3Al3Si", "space_group": "R-3m", "property": "magnetic moments under pressure", "method": {"name": "r²SCAN, from cells of slightly less and more volume with the shape and atoms relaxed, at 0 K", "program": "dft", "known_error": "In our tests of r²SCAN on three strongly magnetic metals, the net moment's fall with pressure was within 12% of the measured one in two of them, but three times too small in YFe₂, and in 29 crystals whose d ln m/d ln V was 1 or more, another meta-GGA found no magnetic order in half, and typically differed by a factor of two in the rest."}, "notes": ["The remaining notes are on the crystal's structure and ground state.", "r²SCAN puts the magnetic metals Cr, Fe and Co too low in energy beside many of their compounds, so one that has been made can seem unstable, most of all where that element is among its competing phases.", "r²SCAN can give a metal moments that are too large, or that the real one lacks, and can choose the wrong order."], "structure": {"cell": {"a": 7.826, "c": 4.91}, "sites": [["Co", "9d", 0.5, 0, 0.5], ["Al", "9e", 0.5, 0, 0], ["Si", "3a", 0, 0, 0]], "relaxed_in": "r²SCAN", "starting_structure": "a calculated one from the Alexandria database"}, "values": {"log_moment_slope_with_log_volume": 1.93, "hydrostatic_bulk_modulus_GPa": 172}, "ground_state": {"method": "r²SCAN", "program": "dft", "energy_above_hull_meV_per_atom": 93, "magnetic_order": "ferromagnetic"}, "notes_on_the_results": {"notes": ["With 2% less and more volume (steps of 0.02 in ln V), and the shape and atoms relaxed, in the same magnetic order, the pressure changes by +3.59 and −3.29 GPa, which is a bulk modulus of 172 GPa. Each 1% of volume changes a by 0.32% and c by 0.37%.", "The integral of the spin density's size, which is 0.24 μB per atom, changes by −3.89% when squeezed and by +3.82% when stretched, so d ln m/d ln V is 1.93. The net moment changes by −0.045 and +0.042 μB per formula unit."]}, "run_times": {"this_property": ["r²SCAN relaxation in a fixed cell, 5 runs (7 atoms, 10×10×10 k-mesh, spin-polarised, 1 step): 8 to 11 s each on 16 vCPUs (AMD EPYC), summing to 48 s."]}}